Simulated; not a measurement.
{"formula": "YCu", "space_group": "Pm-3m", "property": "relaxed structure and ground state", "method": {"name": "HSEsol", "program": "dft", "in_general": "The crystal is relaxed with density functional theory in a plane-wave PAW code, using HSEsol, a hybrid of PBEsol with a quarter of exact exchange at short range, with spin. DFT starts from a learned potential's guess (PET-MAD or PET-OMat) where that lies near the starting structure, and from the starting structure too where the guess goes far. A few collinear magnetic orders are tried wherever a moment survives, and the relaxation keeps the starting symmetry unless such an order lowers it. All this is at 0 K, for perfectly ordered crystals, without zero-point energy, spin–orbit coupling, a Hubbard U or long-range dispersion forces. Here r²SCAN relaxes each crystal first and searches its magnetic orders. HSEsol then relaxes it again on a coarser k-mesh, and its energy is corrected to the usual mesh by the change that r²SCAN shows between the two. In HSE06, where we tested it, that leaves an error of about 2 meV per atom in an insulator, and up to 20 in a metal. Where both functionals give a crystal no moments and a gap of over 0.15 eV, and r²SCAN shows that the coarser mesh displaces its structure, that is corrected in the same way.", "caveats": ["HSEsol keeps HSE06's screening length, which HSE06's authors chose partly by its agreement with 13 solids' measured band gaps."]}, "notes": ["HSEsol began from r²SCAN's result, and ran on a coarser k-mesh. Its energy is corrected to the usual mesh by the change that r²SCAN shows between the two, which in a metal leaves it uncertain by 5 to 20 meV per atom."], "structure": {"cell": {"a": 3.449}, "sites": [["Y", "1a", 0, 0, 0], ["Cu", "1b", 0.5, 0.5, 0.5]], "relaxed_in": "HSEsol", "starting_structure": "a calculated one from the Materials Project", "before_relaxation": {"space_group": "Pm-3m", "cell": {"a": 3.458}, "sites": [["Y", "1a", 0, 0, 0], ["Cu", "1b", 0.5, 0.5, 0.5]]}}, "values": {"volume_Å3_per_atom": 20.52, "density_g_per_cm3": 6.17, "formation_energy_eV_per_atom": -0.221, "band_gap_eV": 0.0, "magnetic_order": "none"}, "notes_on_the_results": {"notes": ["Relaxed YCu: space group Pm-3m, 2 atoms in the primitive cell, 20.52 Å³ per atom, 6.17 g/cm³", "Neighbours: Y has 8 Cu at 2.99 Å and 6 Y at 3.45 Å. Cu has 8 Y at 2.99 Å and 6 Cu at 3.45 Å.", "Formation energy: −0.221 eV per atom, from hcp Y (space group P6_3/mmc, ferromagnetic in the lowest state that our search found in HSEsol, unlike the real metal) and fcc Cu (space group Fm-3m).", "Magnetism: no moments. No lower state with moments came from a search in r²SCAN.", "r²SCAN had relaxed the crystal to 20.77 Å³ per atom.", "Band gap (HSEsol): none, so it is a metal."]}, "run_times": {"this_calculation": ["r²SCAN single point, 12 runs: from 5 s (2 atoms, 256 k-points, spin-polarised) to 12 s (4 atoms, 864 k-points, spin-polarised, light settings) on 4 vCPUs (AMD EPYC), summing to 78 s.", "r²SCAN relaxation, 2 runs (2 atoms): 6 s (2,000 k-points, 2 steps) and 11 s (5,324 k-points, 4 steps) on 4 vCPUs (AMD EPYC).", "HSEsol relaxation (2 atoms, 11×11×11 k-mesh, 4 steps): 2.0 min on 16 vCPUs (Intel Xeon).", "Together these used 39 vCPU-minutes."]}}